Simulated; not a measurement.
{"formula": "BaZrS3", "space_group": "Pnma", "property": "relaxed structure and ground state", "method": {"name": "r²SCAN", "program": "dft", "in_general": "The crystal is relaxed with density functional theory in a plane-wave PAW code, using r²SCAN, a meta-GGA functional, with spin. DFT starts from a learned potential's guess (PET-MAD or PET-OMat) where that lies near the starting structure, and from the starting structure too where the guess goes far. A few collinear magnetic orders are tried wherever a moment survives, and the relaxation keeps the starting symmetry unless such an order lowers it. All this is at 0 K, for perfectly ordered crystals, without zero-point energy, spin–orbit coupling, a Hubbard U or long-range dispersion forces."}, "values": {"volume_Å3_per_atom": 25.15, "density_g_per_cm3": 4.29, "formation_energy_eV_per_atom": -2.139, "cohesive_energy_eV_per_atom": 5.46, "band_gap_eV": 1.36, "least_direct_gap_eV": 1.36, "magnetic_order": "none"}, "structure": {"cell": {"a": 7.129, "b": 10.025, "c": 7.039}, "sites": [["Ba", "4c", 0.0465, 0.25, 0.4902], ["Zr", "4a", 0, 0, 0], ["S", "4c", 0.4942, 0.25, 0.5628], ["S", "8d", 0.2115, 0.5329, 0.7115]], "relaxed_in": "r²SCAN", "starting_structure": "a calculated one from the Materials Project", "before_relaxation": {"space_group": "Pnma", "cell": {"a": 7.134, "b": 10.042, "c": 7.064}, "sites": [["Ba", "4c", 0.043, 0.25, 0.4912], ["Zr", "4a", 0, 0, 0], ["S", "4c", 0.4942, 0.25, 0.5609], ["S", "8d", 0.2133, 0.5318, 0.7134]]}}, "notes_on_the_results": {"notes": ["Relaxed BaZrS₃: space group Pnma, 20 atoms in the primitive cell, 25.15 Å³ per atom, 4.29 g/cm³", "Neighbours: Ba has 10 S (8 at 3.17 to 3.44 and 2 at 3.91 to 3.97 Å) [2 more S at 4.26 Å]. Zr has 6 S (4 at 2.55 and 2 at 2.56 Å) [ZrS₆ octahedron]. S1 has 2 Zr at 2.55 Å (160° apart) and 4 Ba (2 at 3.17 to 3.23 and 2 at 3.91 to 3.97 Å). S2 has 2 Zr at 2.55 and 2.56 Å (157° apart) and 3 Ba (1 at 3.18, 1 at 3.40 and 1 at 3.44 Å).", "Formation energy: −2.139 eV per atom, from bcc Ba (space group Im-3m), ω-Zr (space group P6/mmm, lower in r²SCAN than its usual form) and orthorhombic S₈ (space group Fddd).", "Magnetism: no moments survive from a start with parallel spins.", "Band gap (r²SCAN): 1.36 eV, direct, at Γ."]}, "run_times": {"this_calculation": ["r²SCAN single point (20 atoms, 24 k-points, spin-polarised): 30 s on 4 vCPUs (Intel Xeon Platinum 8488C).", "r²SCAN single point (20 atoms, 72 k-points): 15 s on 16 vCPUs (Intel Xeon).", "r²SCAN relaxation (20 atoms, 24 k-points, 5 steps): 27 s on 4 vCPUs (Intel Xeon 6975P-C).", "r²SCAN single point with band energies, 2 runs (20 atoms, 24 k-points): 6 s (bands at 18 k-points) and 12 s (bands at 42 k-points) on 16 vCPUs (AMD EPYC).", "Together these used 13 vCPU-minutes."]}}